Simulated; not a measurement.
{"formula": "Co2ZrAl", "space_group": "Fm-3m", "property": "Bader charges", "method": {"name": "r²SCAN, with Bader's analysis of the density", "program": "our DFT code", "known_error": "In our tests on over 100 crystals, our DFT code's and VASP's mean charges of an element differed by 0.01 e in the median, and by about 0.3 e at most, in perchlorates, where our DFT code's match a calculation with all the electrons."}, "notes": ["A Bader charge is not an oxidation state: in a salt it's usually smaller, and in an alloy it also counts how the atoms share the space.", "Our own script averages the atoms' charges, and gives any maximum of the density on a bond between two like atoms of a non-metal or metalloid to those atoms.", "Electrons between the atoms, as in an electride, count as an atom's unless the density has a maximum there.", "The remaining notes are on the crystal's structure and ground state.", "r²SCAN can give a metal moments that are too large, or that the real one lacks, and can choose the wrong order."], "caution": "The crystal's structure or ground state is in some doubt; see the notes after the results.", "structure": {"cell": {"a": 6.08}, "sites": [["Co", "8c", 0.25, 0.25, 0.25], ["Zr", "4a", 0, 0, 0], ["Al", "4b", 0.5, 0.5, 0.5]], "relaxed_in": "r²SCAN", "starting_structure": "a calculated one from the Materials Project"}, "values": {"mean_charges_e": {"Co": -1.33, "Zr": 1.44, "Al": 1.23}, "mean_basin_volumes_Å3": {"Co": 17.2, "Zr": 12.8, "Al": 9.0}}, "ground_state": {"method": "r²SCAN", "program": "our DFT code", "energy_above_hull_meV_per_atom": 0, "magnetic_order": "antiferromagnetic"}, "notes_on_the_results": {"notes": ["The remaining notes are on the crystal's structure and ground state.", "In its magnetic order, a distortion strains the crystal by up to 2.1%, which is averaged out in the structure that is given."]}, "run_times": {"this_property": ["Our DFT code, r²SCAN single point with Bader charges (8 atoms, 768 k-points, spin-polarised): 30 s on 4 vCPUs (AMD EPYC)."]}}